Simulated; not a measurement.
{"title": "Dissociative adsorption, on bare AlN(10-10): TiCl₄ dissociates at its bond to Cl", "sort": "dissociative adsorption", "process": "Steps of this sort occur in chemical vapour and atomic layer deposition. These molecules and this surface are one of many combinations that were calculated for comparison, and need not be a working process.", "equation": "TiCl₄ → TiCl₃* + Cl*", "notation": "A star marks what is bound to the surface.", "surface": "bare AlN(10-10)", "molecules": ["TiCl₄, titanium tetrachloride"], "series": [{"series": "on several surfaces: TiCl₄ dissociates at its bond to Cl", "what_changes": "the surface", "here": "bare AlN(10-10)"}, {"series": "on bare AlN(10-10): MCl₄ dissociates at its bond to Cl", "what_changes": "the central atom M", "here": "Ti"}, {"series": "on bare AlN(10-10): TiL₄ dissociates at its bond to L", "what_changes": "the ligand L", "here": "Cl"}], "method": {"slab": "The slab was cut from the bulk crystal, with 4 bilayers and a bare, relaxed back. The lowest 2 are held. The cell has r²SCAN+rVV10's own lattice constants. For this record DFT relaxed all but the 48 held atoms of the slab's 96 (Al₄₈N₄₈), in a periodic cell of 10.56 by 9.95 Å at 118° (0.93 nm²) that is 27.5 Å high.", "dft": "Plane-wave PAW DFT in our DFT code, with a cutoff of 510 eV (around which the plane waves fade out), the Γ point alone, Gaussian smearing of 0.01 eV and a dipole correction. Each gas is one molecule in a box, at the same cutoff. Structures were converged on r²SCAN+rVV10's own forces, to 0.03 eV/Å unless a doubt says otherwise, by our optimiser, in which a learned potential only chooses the next point. Each energy is then a single point with a search for lower electronic states, magnetic ones included. The values in HSE06-D3(BJ), rev-vdW-DF2, RPBE and ωB97M-V are such single points on r²SCAN+rVV10's structures, and not those methods' own minima or saddles. RPBE has no dispersion term, so can put a state that dispersion binds, as it does a large adsorbed molecule, far too high.", "search": "Paths were searched with the potential PET-MAD (PET-MAD-S 1.6, learned from r²SCAN without spin), with D3(BJ) added. From 6 choices of reacting atoms it relaxed 201 poses with the bonds half made, tried to climb from 18 of them to saddles, and drove the bonds from 20 other starts, and found 13 paths, repeats included. The choices were of these sorts: with the molecule's Ti brought to an N atom bonded to three Al, and its Cl to an Al atom bonded to three N, across the bond between those; with the molecule's Ti brought to an N atom bonded to three Al, and its Cl to an Al atom bonded to three N; with the molecule's Ti brought to an N atom bonded to four Al, and its Cl to an Al atom bonded to three N, across the bond between those. A second learned potential made 123 further searches for saddles and relaxed 200 poses of the adsorbed gas. 2 of the lowest paths were then tried in DFT. The record gives one that runs downhill from the gas if there is one, and otherwise the lowest, preferring those without side reactions. Each saddle has a negative curvature in DFT, and was followed down on both sides. A lower path, or another reaction altogether, may exist. Any barrier between the gas and the path's start wasn't searched for in DFT.", "zero_point_terms": "They are harmonic, from the vibrations of 13 atoms at and around the reacting bonds, with all the others held. Each is for r²SCAN+rVV10's own states, and needn't suit a method whose value is between others.", "warnings": "The optimiser's points go through the program's interface for dynamics, which can warn of a trajectory's energy whenever the search jumps to an unrelated structure. A real change of electronic state at a given structure shows against its single point, and is then listed as a doubt."}, "known_errors": ["This sort of step missed our check against measurements. Against 2 measured activation energies of water's and methanol's sticking on Si(001), with zero-point terms added, r²SCAN+rVV10 was off by 0.45 eV on average (123% of their mean size), and too low in each. On the same structures the error was 0.27 eV (74%) in HSE06-D3(BJ), 0.33 eV (92%) in rev-vdW-DF2, 0.15 eV (40%) in RPBE. An apparent activation energy of sticking is only a rough measure of the saddle's energy from the gas. No precursor was checked.", "In 97 random steps of this kind, searched with one potential, a second search with twice the tries found a path more than 0.1 eV lower, or one with no barrier, in 16, where barriers averaged 0.9 eV. Three slower ones hadn't ended, and neither search can find a mechanism that wasn't among its routes.", "On our structures, mostly of non-metals, VASP's single points repeated 133 of r²SCAN+rVV10's barriers to 0.008 eV on average (1% of their mean size), and 159 reaction energies to 0.012 eV (1%). A finer k-mesh moved such values by under 0.01 eV on average (under 1%), and by 0.17 eV at most.", "Energies are electronic ones, extrapolated to no smearing, with no zero-point, thermal or entropy terms and no spin–orbit coupling. They hold for this slab and coverage, and the slab's size wasn't varied for this case."], "doubts": ["Some of these results are doubtful; see the notes after them."], "reacting_bonds": {"site_and_mechanism": "with the molecule's Ti brought to an N atom bonded to three Al, and its Cl to an Al atom bonded to three N", "bonds_to_form": ["Ti97–N93", "Cl99–Al88"], "bonds_to_break": ["Ti97–Cl99"]}, "outcome": "Three saddles were found on the path.", "values": [{"quantity": "barrier, for a part of the step, with further reactions", "definition": "The energy of saddle 1 less that of the path's start. It's the path's largest rise from a minimum to a later saddle. It isn't that of the equation as written, since other bonds have changed too (in the path's start, Al87–Cl101, Al89–Cl98 and N95–Ti97 formed, and Ti97–Cl98 and Ti97–Cl101 parted).", "eV": {"r²SCAN+rVV10": 1.33, "HSE06-D3(BJ)": 1.37, "rev-vdW-DF2": 1.23, "RPBE": 1.02}, "agreement": "The slab's 3 methods with dispersion span 0.14 eV, or 11% of r²SCAN+rVV10's value.", "zero_point_term_to_add_eV": {"r²SCAN+rVV10": -0.01}}, {"quantity": "saddle's energy from the gas, for a part of the step", "definition": "The energy of saddle 1 less that of the reactants apart. It's negative where the saddle lies below the gas's level.", "eV": {"r²SCAN+rVV10": -3.42, "HSE06-D3(BJ)": -3.85, "rev-vdW-DF2": -3.1, "RPBE": -1.86}, "agreement": "The slab's 3 methods with dispersion agree on the sign, and span 0.75 eV, or 22% of r²SCAN+rVV10's value. RPBE, without dispersion, has the same sign as r²SCAN+rVV10.", "zero_point_term_to_add_eV": {"r²SCAN+rVV10": 0.01}}, {"quantity": "reverse barrier, for a part of the step", "definition": "The energy of saddle 1 less that of the path's end. It's the largest such rise on the way back from the path's end.", "eV": {"r²SCAN+rVV10": 0.69, "HSE06-D3(BJ)": 0.79, "rev-vdW-DF2": 0.63, "RPBE": 0.68}, "agreement": "The slab's 3 methods with dispersion span 0.16 eV, or 23% of r²SCAN+rVV10's value.", "zero_point_term_to_add_eV": {"r²SCAN+rVV10": 0.01}}, {"quantity": "adsorption energy", "definition": "The energy of intermediate 2 less that of the reactants apart. It's negative where the gas binds. The value includes a change of the surface's own, in which Al87–N93 parted. But that state lies past the path's highest saddle, so it isn't the one in which the gas first binds. Only places near the reacting sites were searched.", "eV": {"r²SCAN+rVV10": -3.86, "HSE06-D3(BJ)": -4.35, "rev-vdW-DF2": -3.45, "RPBE": -2.3}, "agreement": "The slab's 3 methods with dispersion agree on the sign, and span 0.90 eV, or 23% of r²SCAN+rVV10's value. RPBE, without dispersion, has the same sign as r²SCAN+rVV10.", "zero_point_term_to_add_eV": {"r²SCAN+rVV10": 0.01}}, {"quantity": "reaction energy", "definition": "The energy of the path's end less that of the reactants apart. It's negative where the step releases energy. The product is the minimum in which this path ends, and may not be the lowest.", "eV": {"r²SCAN+rVV10": -4.11, "HSE06-D3(BJ)": -4.64, "rev-vdW-DF2": -3.73, "RPBE": -2.54}, "agreement": "The slab's 3 methods with dispersion agree on the sign, and span 0.91 eV, or 22% of r²SCAN+rVV10's value. RPBE, without dispersion, has the same sign as r²SCAN+rVV10.", "zero_point_term_to_add_eV": {"r²SCAN+rVV10": 0.0}}], "notes": ["Where two minima follow each other on the path, the saddle between them wasn't located. They can differ in conformation or in bonding.", "No rate is given, since the barrier or the vibrations that were calculated don't support one."], "states": {"about": "All of these are r²SCAN+rVV10's, unless a key names another method. An atom's number is its place in the cell, and a bonded neighbour is any atom within about 1.3 times the sum of the covalent radii, which at a saddle can be a mere contact. Energies count from the surface before the step, with any arriving gas far away. An imaginary wavenumber is from DFT's curvature along a direction that the optimiser's model gave, so its size is a lower limit. A slab's gap and edges are those of the whole thin slab at its k-points, surface states and underside included, so they aren't the material's own. Where a molecule has no bound empty level, its LUMO is a state of its box. The dipole is the whole cell's, and is positive where its positive end is on top.", "in_order": [{"state": "the surface before the step", "is": "a minimum", "bonded_neighbours_Å": {"Al88": "N94 1.76, N82 1.83, N84 1.83", "N93": "Al87 1.76, Al76 1.83, Al78 1.83"}, "bader_charges_e": {"Al88": 2.43, "N93": -2.42}, "gap_eV": {"r²SCAN+rVV10": 3.15, "HSE06-D3(BJ)": 3.91}, "band_edges_from_the_vacuum_eV": {"r²SCAN+rVV10": {"highest_filled": -5.82, "lowest_empty": -2.67}, "HSE06-D3(BJ)": {"highest_filled": -6.32, "lowest_empty": -2.42}}, "dipole_e_Å": 0.0}, {"state": "the arriving gas", "is": "a molecule of TiCl₄", "lengths_Å": {"Ti97–Cl99": 2.17}, "bonded_neighbours_Å": {"Ti97": "Cl101 2.17, Cl99 2.17, Cl100 2.17, Cl98 2.17", "Cl99": "Ti97 2.17"}, "bader_charges_e": {"Ti97": 2.03, "Cl99": -0.51}, "homo_lumo_gap_eV": {"r²SCAN+rVV10": 4.07, "HSE06-D3(BJ)": 5.11}}, {"state": "the path's start", "is": "a minimum", "energy_eV": -4.75, "lengths_Å": {"Ti97–N93": 1.94, "Cl99–Al88": 3.87, "Ti97–Cl99": 2.57}, "bonded_neighbours_Å": {"Al88": "N94 1.79, N82 1.89, N84 1.90, Cl100 2.32", "N93": "Al78 1.88, Al87 1.94, Al76 1.97, Ti97 1.94", "Ti97": "N93 1.94, N95 1.94, Cl100 2.57, Cl99 2.57, Cl98 2.62, Cl101 2.62", "Cl99": "Al90 2.32, Ti97 2.57"}, "bader_charges_e": {"Al88": 2.48, "N93": -2.08, "Ti97": 2.02, "Cl99": -0.77, "sum over the atoms from the gas": -1.04}, "gap_eV": {"r²SCAN+rVV10": 1.11, "HSE06-D3(BJ)": 2.06}, "dipole_e_Å": -0.31, "other_bonds_since_the_reactants": "Al87–Cl101, Al88–Cl100, Al89–Cl98, Al90–Cl99 and N95–Ti97 formed, and Ti97–Cl98 and Ti97–Cl101 parted"}, {"state": "saddle 1", "is": "a saddle", "energy_eV": -3.42, "lengths_Å": {"Ti97–N93": 1.93, "Cl99–Al88": 2.72, "Ti97–Cl99": 2.5}, "angles_deg": {"Cl99–Ti97–N93": 104, "Ti97–Cl99–Al88": 91}, "imaginary_wavenumber_per_cm": 54, "bonded_neighbours_Å": {"Al88": "N94 1.77, N84 1.85, N82 1.87, Cl99 2.72", "N93": "Al78 1.92, Al87 1.94, Al76 1.96, Ti97 1.93", "Ti97": "N93 1.93, Cl100 2.21, Cl98 2.25, Cl99 2.50, Cl101 2.54", "Cl99": "Al90 2.48, Al88 2.72, Ti97 2.50"}, "bader_charges_e": {"Al88": 2.46, "N93": -2.14, "Ti97": 2.06, "Cl99": -0.77, "sum over the atoms from the gas": -0.56}, "gap_eV": {"r²SCAN+rVV10": 1.2, "HSE06-D3(BJ)": 2.2}, "dipole_e_Å": -0.42, "other_bonds_since_the_reactants": "Al87–Cl101 and Al90–Cl99 formed"}, {"state": "intermediate 1", "is": "a minimum", "energy_eV": -3.85, "lengths_Å": {"Ti97–N93": 1.9, "Cl99–Al88": 2.26, "Ti97–Cl99": 2.43}, "other_bonds_since_the_reactants": "Al87–Cl101 formed"}, {"state": "saddle 2", "is": "a saddle", "energy_eV": -3.68, "lengths_Å": {"Ti97–N93": 1.84, "Cl99–Al88": 2.24, "Ti97–Cl99": 2.5}, "angles_deg": {"Cl99–Ti97–N93": 97, "Ti97–Cl99–Al88": 107}, "imaginary_wavenumber_per_cm": 189, "bonded_neighbours_Å": {"Al88": "N94 1.84, N84 1.90, N82 1.90, Cl99 2.24", "N93": "Ti97 1.84, Al78 1.94, Al76 1.94, Al87 2.38", "Ti97": "N93 1.84, Cl100 2.22, Cl98 2.22, Cl99 2.50, Cl101 2.51", "Cl99": "Al88 2.24, Ti97 2.50"}, "bader_charges_e": {"Al88": 2.49, "N93": -1.99, "Ti97": 2.05, "Cl99": -0.78, "sum over the atoms from the gas": -0.62}, "gap_eV": {"r²SCAN+rVV10": 1.95, "HSE06-D3(BJ)": 3.04}, "dipole_e_Å": -0.45, "other_bonds_since_the_reactants": "Al87–N94 and Al87–Cl101 formed, and Al87–N93 parted"}, {"state": "intermediate 2", "is": "a minimum", "energy_eV": -3.86, "lengths_Å": {"Ti97–N93": 1.79, "Cl99–Al88": 2.21, "Ti97–Cl99": 2.53}, "bonded_neighbours_Å": {"Al88": "N94 1.87, N82 1.90, N84 1.90, Cl99 2.21", "N93": "Ti97 1.79, Al78 1.89, Al76 1.89", "Ti97": "N93 1.79, Cl98 2.23, Cl100 2.23, Cl99 2.53, Cl101 2.54", "Cl99": "Al88 2.21, Ti97 2.53"}, "bader_charges_e": {"Al88": 2.5, "N93": -1.89, "Ti97": 2.04, "Cl99": -0.78, "sum over the atoms from the gas": -0.71}, "gap_eV": {"r²SCAN+rVV10": 2.25, "HSE06-D3(BJ)": 3.38}, "dipole_e_Å": -0.55, "other_bonds_since_the_reactants": "Al87–N94 and Al87–Cl101 formed, and Al87–N93 parted"}, {"state": "saddle 3", "is": "a saddle", "energy_eV": -3.63, "lengths_Å": {"Ti97–N93": 1.75, "Cl99–Al88": 2.23, "Ti97–Cl99": 2.53}, "angles_deg": {"Cl99–Ti97–N93": 95, "Ti97–Cl99–Al88": 95}, "imaginary_wavenumber_per_cm": 71, "bonded_neighbours_Å": {"Al88": "N94 1.88, N82 1.89, N84 1.90, Cl99 2.23", "N93": "Ti97 1.75, Al76 1.90, Al78 1.90", "Ti97": "N93 1.75, Cl100 2.24, Cl98 2.36, Cl99 2.53, Cl101 2.57", "Cl99": "Al88 2.23, Ti97 2.53"}, "bader_charges_e": {"Al88": 2.5, "N93": -1.8, "Ti97": 2.02, "Cl99": -0.77, "sum over the atoms from the gas": -0.82}, "gap_eV": {"r²SCAN+rVV10": 1.74, "HSE06-D3(BJ)": 2.89}, "dipole_e_Å": -0.39, "other_bonds_since_the_reactants": "Al87–N94 and Al87–Cl101 formed, and Al87–N93 parted"}, {"state": "intermediate 3", "is": "a minimum", "energy_eV": -4.07, "lengths_Å": {"Ti97–N93": 1.81, "Cl99–Al88": 2.18, "Ti97–Cl99": 2.77}, "other_bonds_since_the_reactants": "Al87–N94, Al87–Cl101, Al89–Cl101, Al90–Cl98 and N95–Ti97 formed, and Al87–N93 and Ti97–Cl101 parted"}, {"state": "the path's end", "is": "a minimum", "energy_eV": -4.11, "lengths_Å": {"Ti97–N93": 1.78, "Cl99–Al88": 2.33, "Ti97–Cl99": 3.95}, "bonded_neighbours_Å": {"Al88": "N82 1.88, N94 1.88, N84 1.94, Cl99 2.33", "N93": "Ti97 1.78, Al78 1.90, Al76 1.95", "Ti97": "N93 1.78, N95 2.13, Cl100 2.24, Cl101 2.49, Cl98 2.55", "Cl99": "Al88 2.33, Al86 2.49"}, "bader_charges_e": {"Al88": 2.49, "N93": -1.81, "Ti97": 2.01, "Cl99": -0.85, "sum over the atoms from the gas": -0.99}, "gap_eV": {"r²SCAN+rVV10": 1.95, "HSE06-D3(BJ)": 3.06}, "dipole_e_Å": -0.51, "other_bonds_since_the_reactants": "Al86–Cl99, Al87–N94, Al87–Cl101, Al90–Cl98 and N95–Ti97 formed, and Al87–N93 parted"}]}, "structures": {"about": "Positions in Å of the reacting groups and the atoms that hold them, with the vacuum along +z. The slab is periodic in its plane, so two bonded atoms may be printed a cell apart. The minima and saddles are r²SCAN+rVV10's.", "the path's start": "Al76 2.75 1.46 14.10; Al78 5.43 3.01 13.73; N82 1.88 3.13 14.04; N84 4.57 4.62 14.00; Al86 0.15 3.03 14.69; Al87 5.30 -0.03 14.86; Al88 2.89 4.48 14.88; Al89 8.03 1.42 14.86; Al90 5.62 5.94 14.88; N93 4.56 1.76 14.83; N94 2.04 6.05 14.84; N95 6.96 3.04 14.83; Ti97 5.68 2.55 16.21; Cl98 7.95 1.59 17.09; Cl99 6.15 4.97 16.92; Cl100 3.40 3.50 16.93; Cl101 5.21 0.12 17.09", "saddle 1": "Al76 2.75 1.45 14.11; Al78 5.51 2.96 13.92; N82 1.90 3.13 14.08; N84 4.58 4.58 13.89; Al86 0.16 3.04 14.70; Al87 5.31 -0.05 14.83; Al88 2.93 4.55 14.73; Al89 7.96 1.54 14.67; Al90 5.55 5.90 14.80; N93 4.49 1.71 14.96; N94 2.04 6.08 14.80; N95 7.06 3.07 14.88; Ti97 5.07 2.23 16.72; Cl98 6.91 2.38 18.02; Cl99 4.70 4.69 16.79; Cl100 3.21 2.10 17.89; Cl101 5.46 -0.26 17.01", "saddle 2": "Al76 2.74 1.46 14.08; Al78 5.48 2.93 14.08; N82 1.88 3.17 14.03; N84 4.53 4.59 14.03; Al86 0.16 3.02 14.67; Al87 5.52 -0.46 14.92; Al88 2.82 4.61 14.86; Al89 7.96 1.59 14.66; Al90 5.61 5.93 14.67; N93 4.40 1.64 15.05; N94 1.95 6.23 14.78; N95 7.11 3.13 14.83; Ti97 4.33 1.77 16.88; Cl98 6.02 2.70 18.00; Cl99 3.16 3.97 16.97; Cl100 2.62 0.89 18.00; Cl101 5.51 -0.43 17.10", "saddle 3": "Al76 2.70 1.50 14.07; Al78 5.47 2.98 14.02; N82 1.84 3.20 13.98; N84 4.50 4.64 14.03; Al86 0.15 3.01 14.68; Al87 5.77 -0.77 14.97; Al88 2.79 4.59 14.85; Al89 7.94 1.53 14.66; Al90 5.63 5.89 14.82; N93 4.27 1.93 15.06; N94 1.94 6.27 14.78; N95 7.11 3.07 14.76; Ti97 4.47 2.19 16.78; Cl98 5.69 4.17 17.23; Cl99 2.57 3.85 16.95; Cl100 3.17 0.88 18.03; Cl101 6.15 0.26 16.96", "the path's end": "Al76 2.75 1.52 14.14; Al78 5.42 3.03 13.91; N82 1.85 3.19 13.93; N84 4.48 4.67 14.00; Al86 0.25 3.06 14.89; Al87 5.80 -0.82 14.92; Al88 2.75 4.54 14.87; Al89 7.97 1.44 14.69; Al90 5.58 5.93 14.89; N93 4.37 2.00 15.11; N94 1.95 6.24 14.75; N95 7.00 2.98 14.99; Ti97 5.51 2.42 16.41; Cl98 5.52 4.92 16.92; Cl99 1.77 3.62 16.77; Cl100 4.62 2.27 18.46; Cl101 6.42 0.15 16.88"}, "notes_on_the_results": {"doubts": ["Ti97–Cl99 parted between intermediate 3 and the path's end, where no saddle was located, so the saddles given are those of other parts of the step.", "By the path's start, Al87–Cl101, Al89–Cl98 and N95–Ti97 formed, and Ti97–Cl98 and Ti97–Cl101 parted too. The equation doesn't show that, and the energies include it.", "By intermediate 3, Al89–Cl101 formed too. The equation doesn't show that, and the energies include it.", "The barrier counts from the path's start, in which a bond has already changed, and which lies 0.88 eV below the whole adsorbed gas."]}, "run_times": ["search for the step's paths with the learned potential PET-MAD and D3(BJ) (101 atoms): 4,507 s on 16 vCPUs (AMD EPYC).", "first guesses at the step's saddles with the learned potential PET-MAD and D3(BJ) (101 atoms): 295 s on 16 vCPUs (AMD EPYC).", "searches for saddles and their ends with a learned potential, and not DFT, 3 runs (101 atoms): 5 to 180 s each on one shared H100.", "turning groups about their bonds, with no energies: 2 s on 4 vCPUs (AMD EPYC).", "relaxations with a learned potential, and not DFT, 2 runs (101 atoms): 31 to 47 s each on one shared H100.", "checks of the proposed structures with the learned potential PET-MAD and D3(BJ) (101 atoms): 235 s on 8 vCPUs (Intel Xeon).", "r²SCAN+rVV10 relaxation in our DFT code, with the learned potential PET-MAD choosing the steps, 4 runs (96 to 101 atoms): 27 to 45 s each on 16 vCPUs (AMD EPYC, Intel Xeon).", "r²SCAN+rVV10 single point in our DFT code, with a search for lower electronic states, 12 runs (96 to 101 atoms): 36 to 121 s each on 16 vCPUs (AMD EPYC, AMD EPYC 9755, Intel Xeon, Intel Xeon Platinum 8488C).", "r²SCAN+rVV10 relaxation of a molecule in our DFT code, with the learned potential PET-MAD choosing the steps (5 atoms): 15 s on 8 vCPUs (AMD EPYC).", "r²SCAN+rVV10 single point of a molecule in our DFT code, with a search for lower electronic states (5 atoms): 28 s on 8 vCPUs (AMD EPYC).", "r²SCAN+rVV10 search for saddles and their ends in our DFT code, with the learned potential PET-MAD choosing the steps (101 atoms): 1,423 s on 16 vCPUs (AMD EPYC).", "search for the lowest product with the learned potential PET-MAD and D3(BJ) (101 atoms): 233 s on 16 vCPUs (AMD EPYC).", "rev-vdW-DF2 single point of a molecule in our DFT code, with a search for lower electronic states (5 atoms): 15 s on 8 vCPUs (AMD EPYC).", "RPBE single point of a molecule in our DFT code, with a search for lower electronic states (5 atoms): 8 s on 8 vCPUs (AMD EPYC).", "HSE06-D3(BJ) single point of a molecule in our DFT code, with a search for lower electronic states (5 atoms): 17 s on 8 vCPUs (AMD EPYC).", "rev-vdW-DF2 single point in our DFT code, with a search for lower electronic states, 2 runs (96 to 101 atoms): 23 to 53 s each on 16 vCPUs (AMD EPYC).", "RPBE single point in our DFT code, with a search for lower electronic states, 2 runs (96 to 101 atoms): 16 s each on 16 vCPUs (AMD EPYC).", "HSE06-D3(BJ) single point in our DFT code, with a search for lower electronic states (96 atoms): 11 s on one H200.", "rev-vdW-DF2 single points on 5 structures in our DFT code, with a search for lower electronic states (101 atoms): 137 s on 16 vCPUs (AMD EPYC).", "RPBE single points on 5 structures in our DFT code, with a search for lower electronic states (101 atoms): 119 s on 16 vCPUs (Intel Xeon 6975P-C).", "HSE06-D3(BJ) single points on 5 structures in our DFT code, with a search for lower electronic states (101 atoms): 53 s on one H100.", "r²SCAN+rVV10 force constants by finite differences in our DFT code, 7 runs (96 to 101 atoms): 256 to 860 s each on 16 vCPUs (AMD EPYC, Intel Xeon).", "r²SCAN+rVV10 force constants by finite differences in our DFT code (5 atoms): 82 s on 8 vCPUs (AMD EPYC).", "HSE06-D3(BJ) single point in our DFT code, with a search for lower electronic states (101 atoms): 11 s on one H100.", "ωB97M-V single point in our DFT code, with a search for lower electronic states (101 atoms): 17 s on one H100."]}